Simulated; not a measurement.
{"formula": "K2PtBr6", "space_group": "C2/m", "property": "relaxed structure and formation energy", "method": {"name": "r²SCAN+rVV10", "program": "dft"}, "notes": ["A learned potential took the relaxation's first steps, and DFT finished it. No distortion of lower symmetry was looked for, except any that an order of spins or orbitals brings, so the crystal may be unstable against one.", "The values with spin–orbit coupling rest on a further run, with no atom moved. All the others leave it out.", "The hull is built from a list of measured and predicted phases of these elements, in the same method. Most of those were relaxed by a learned potential and then loosely by DFT, which in a few left the potential's cell as it was.", "In our tests the cohesive energies of 22 transition metals missed by 0.4 eV per atom on average, and a compound carries its elements' errors in proportion.", "A label such as Br1 counts that element's sites, in the structure's order.", "The formation energy is relative to bcc K, fcc Pt and solid Br₂.", "In our tests on compounds of Rh, Ir, Pd, Pt or Au with oxygen or a halogen, the gap in r²SCAN+rVV10 was typically 30 to 50% narrower than HSE06's, which may itself be too wide."], "structure": {"cell": {"a": 12.329, "b": 7.224, "c": 7.405, "beta": 126.14}, "sites": [["K", "4i", 0.2489, 0, 0.7436], ["Pt", "2a", 0, 0, 0], ["Br", "4i", 0.2463, 0, 0.2928], ["Br", "8j", 0.0265, 0.2416, 0.7904]], "relaxed_in": "r²SCAN+rVV10", "before_relaxation": {"source": "a calculated one from the Open Quantum Materials Database", "space_group": "C2/m", "cell": {"a": 12.831, "b": 7.438, "c": 7.551, "beta": 125.68}, "sites": [["K", "4i", 0.2491, 0, 0.7501], ["Pt", "2a", 0, 0, 0], ["Br", "4i", 0.238, 0, 0.2843], ["Br", "8j", 0.0245, 0.2376, 0.7913]]}}, "values": {"formation_energy_eV_per_atom": -1.147, "energy_above_hull_meV_per_atom": 0, "cohesive_energy_eV_per_atom": 3.02, "band_gap_eV": 1.43, "gap_is_direct": false, "least_direct_gap_eV": 1.5, "density_g_per_cm3": 4.69, "volume_Å3_per_atom": 29.59, "magnetic_order": "none", "formation_energy_with_spin_orbit_eV_per_atom": -1.144, "band_gap_with_spin_orbit_eV": 1.41, "least_direct_gap_with_spin_orbit_eV": 1.43, "dimensions_of_bonding": 3, "is_polar": false, "nearest_neighbours_Å": {"Pt–Br": 2.48, "K–Br": 3.32}, "neighbours": {"K": "11 Br at 3.32 to 3.79 Å [1 more Br at 4.09 Å]", "Pt": "6 Br at 2.48 Å [PtBr₆ octahedron]", "Br1": "1 Pt at 2.48 Å and 3 K (1 at 3.32 and 2 at 3.63 Å)", "Br2": "1 Pt at 2.48 Å and 4 K at 3.43 to 3.79 Å"}, "lowest_mixture_of_other_formulas": [{"formula": "PtBr4", "space_group": "Pbca", "share_of_atoms": 0.556, "formation_energy_eV_per_atom": -0.318, "structure_is_by_analogy": true}, {"formula": "KBr", "space_group": "Fm-3m", "share_of_atoms": 0.444, "formation_energy_eV_per_atom": -1.979, "structure_is_from": "the Materials Project"}], "energy_above_that_mixture_meV_per_atom": -91}, "measured": ["Measured on K2PtBr6 (Fm-3m): density 4.54 g/cm³.", "Measured on K2PtBr6 (Fm-3m): density 4.66 g/cm³ (297 K).", "Measured on K2PtBr6 (Fm-3m): formation enthalpy -1040 kJ/mol (single crystal, 298 K).", "Measured on K2PtBr6 (Fm-3m): formation enthalpy -1021.3 kJ/mol (298 K).", "Measured on K2PtBr6 (Fm-3m): volume 30.80 Å³/atom (diffraction)."], "notes_on_the_results": {"notes": ["Another structure of this formula, one built by analogy with a form of K₂PtI₆, in space group P4/mnc, lies 1 meV per atom below the crystal, which counts as a tie, and has nearly the same volume.", "Another structure of this formula, a measured one (COD 5910135) in space group Fm-3m, lies 3 meV per atom above the crystal, which counts as a tie, and its volume is about 2% larger.", "No moments survive from a start with parallel spins.", "The band gap is indirect, from Γ to the zone-boundary point k = (1, 0, 0). The least direct gap lies at the zone-boundary point k = (1, 0, 0). Here k is in the reciprocal axes of the conventional cell."], "on_the_method": {"known_error": "On compounds with a large volume per atom in our tests, it missed measured formation enthalpies by 0.06 eV per atom and volumes by 1.7% on average. Its competing phases and elements may have used any of our builds. Put on one zero, their energies agreed within 0.13 meV per atom in nine of ten, but about one magnetic run in fifty ended in another state."}}, "run_times": {"relaxation_and_ground_state": ["The learned potential PET-MAD, first guess at the structure, which DFT may not use (9 atoms): 10 s on 4 vCPUs (AMD EPYC).", "r²SCAN+rVV10 single point, 3 runs (9 atoms): from 8 s (24 k-points) to 28 s (144 k-points) on 4 vCPUs (Intel Xeon), summing to 57 s.", "r²SCAN+rVV10 relaxation (9 atoms, 36 k-points, 5 steps): 11 s on 16 vCPUs (Intel Xeon).", "r²SCAN+rVV10 single point with band energies (9 atoms, 45 k-points, bands at 77 k-points): 10 s on 16 vCPUs (Intel Xeon).", "r²SCAN+rVV10 single point with band energies (9 atoms, 45 k-points, bands at 25 k-points): 14 s on 4 vCPUs (Intel Xeon).", "r²SCAN+rVV10+SOC single point with band energies (9 atoms, 24 k-points, bands at 10 k-points): 9 s on 16 vCPUs (Intel Xeon).", "Together these used 13 vCPU-minutes."]}}